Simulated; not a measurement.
{"formula": "CeFe4P12", "space_group": "Im-3", "property": "infrared spectrum", "method": {"name": "r²SCAN, from the harmonic vibrations at Γ and the Born charges", "program": "dft", "known_error": "In our tests of r²SCAN on 200 measured infrared and Raman lines of 41 crystals, half of the frequencies were within 1.6% and nine in ten within 7%, soft ones worst, but no intensity was compared with a measurement."}, "notes": ["By symmetry, the optical modes are 2Ag + 2Eg + 4Tg, seen in Raman spectra alone; 8Tu, seen in infrared spectra alone; and 2Au + 2Eu, seen in neither.", "Only a few kinds of bond are examined in naming a mode's motion, so it may also stretch others.", "The lines are at their harmonic, transverse frequencies. Stability away from Γ wasn't calculated. Intensities are areas, averaged over directions and for a mole of the formula as it's written. A relative one has the largest as 100, and is null where symmetry forbids the line. Only the main shares of the kinetic energy are given.", "The remaining notes are on the crystal's structure and ground state.", "r²SCAN leaves the 4f electron of trivalent Ce at the Fermi level, which can make an insulator a metal. A partly filled 4f shell has several states in r²SCAN, and a calculation can end in one that is up to 0.1 eV per atom above the lowest."], "values": {"infrared_active_lines": 8, "strongest_line_cm-1": 390, "its_intensity_km_per_mol": 9701, "total_intensity_km_per_mol": 16919, "highest_polar_longitudinal_frequency_cm-1": 442, "lines": [{"frequency_cm-1": 109, "symmetry": "Tu", "relative_intensity": 10, "raman_active": false, "kinetic_energy": "Ce 77%"}, {"frequency_cm-1": 227, "symmetry": "Tu", "relative_intensity": 0, "raman_active": false, "kinetic_energy": "P 88%"}, {"frequency_cm-1": 238, "symmetry": "Au", "relative_intensity": null, "raman_active": false, "kinetic_energy": "Fe 75%, P 25%"}, {"frequency_cm-1": 271, "symmetry": "Tu", "relative_intensity": 9, "raman_active": false, "kinetic_energy": "P 58%, Fe 42%"}, {"frequency_cm-1": 275, "symmetry": "Tg", "relative_intensity": null, "raman_active": true, "kinetic_energy": "P 100%"}, {"frequency_cm-1": 278, "symmetry": "Eu", "relative_intensity": null, "raman_active": false, "kinetic_energy": "Fe 71%, P 29%"}, {"frequency_cm-1": 305, "symmetry": "Tg", "relative_intensity": null, "raman_active": true, "kinetic_energy": "P 100%"}, {"frequency_cm-1": 307, "symmetry": "Tu", "relative_intensity": 23, "raman_active": false, "kinetic_energy": "Fe 64%, P 35%"}, {"frequency_cm-1": 339, "symmetry": "Tu", "relative_intensity": 23, "raman_active": false, "kinetic_energy": "Fe 56%, P 44%", "motion": "stretches Fe–P"}, {"frequency_cm-1": 347, "symmetry": "Eg", "relative_intensity": null, "raman_active": true, "kinetic_energy": "P 100%", "motion": "stretches P–P"}, {"frequency_cm-1": 350, "symmetry": "Tg", "relative_intensity": null, "raman_active": true, "kinetic_energy": "P 100%", "motion": "stretches Fe–P"}, {"frequency_cm-1": 359, "symmetry": "Ag", "relative_intensity": null, "raman_active": true, "kinetic_energy": "P 100%", "motion": "stretches P–P"}, {"frequency_cm-1": 381, "symmetry": "Au", "relative_intensity": null, "raman_active": false, "kinetic_energy": "P 75%, Fe 25%", "motion": "stretches Fe–P"}, {"frequency_cm-1": 390, "symmetry": "Tu", "relative_intensity": 100, "raman_active": false, "kinetic_energy": "Fe 50%, P 50%", "motion": "stretches Fe–P"}, {"frequency_cm-1": 401, "symmetry": "Eu", "relative_intensity": null, "raman_active": false, "kinetic_energy": "P 71%, Fe 29%", "motion": "stretches Fe–P"}, {"frequency_cm-1": 403, "symmetry": "Tu", "relative_intensity": 7, "raman_active": false, "kinetic_energy": "P 76%, Fe 22%", "motion": "stretches P–P"}, {"frequency_cm-1": 404, "symmetry": "Tg", "relative_intensity": null, "raman_active": true, "kinetic_energy": "P 100%", "motion": "stretches Fe–P"}, {"frequency_cm-1": 408, "symmetry": "Eg", "relative_intensity": null, "raman_active": true, "kinetic_energy": "P 100%", "motion": "stretches P–P"}, {"frequency_cm-1": 416, "symmetry": "Ag", "relative_intensity": null, "raman_active": true, "kinetic_energy": "P 100%", "motion": "stretches P–P"}, {"frequency_cm-1": 421, "symmetry": "Tu", "relative_intensity": 2, "raman_active": false, "kinetic_energy": "P 84%, Fe 15%", "motion": "stretches P–P"}]}, "structure": {"cell": {"a": 7.761}, "sites": [["Ce", "2a", 0, 0, 0], ["Fe", "8c", 0.25, 0.25, 0.25], ["P", "24g", 0, 0.151, 0.3513]], "relaxed_in": "r²SCAN", "starting_structure": "a calculated one from the Materials Project"}, "ground_state": {"method": "r²SCAN", "program": "dft", "energy_above_hull_meV_per_atom": 0, "magnetic_order": "none"}, "notes_on_the_results": {"notes": ["The Born charges, as means over directions and each element's atoms, are 5.69 for Ce, −7.40 for Fe and 1.99 for P. A line's dipole needn't follow from the mean Born charges, since their principal values run from 1.44 to 2.32 for P. A flat surface's strongest phonon polariton, at which the permittivity is −1, lies at 440 cm⁻¹.", "The remaining notes are on the crystal's structure and ground state.", "At its size, the gap in r²SCAN is typically 20 to 40% too narrow, by our tests, and can be under half the real one."]}, "run_times": {"this_property": ["r²SCAN DFPT Γ-point phonons, permittivity and Born charges with their ground state (17 atoms, 6×6×6 k-mesh, 8×8×8 k-mesh for the field's response in a reduced basis): 9.9 min on 16 vCPUs (AMD EPYC)."]}}